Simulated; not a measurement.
{"formula": "LaPdGe", "space_group": "P-6m2", "property": "electric field gradients and quadrupole couplings", "method": {"name": "r²SCAN", "program": "our DFT code", "known_error": "In our tests on 74 crystals, 83 quadrupole couplings of various elements lay typically 10% from the measured ones, and within 25% four times in five, though small ones can be far off."}, "notes": ["The gradients are for atoms at rest. Vzz is the tensor's principal value of largest size. A coupling is the size of eQVzz/h, for the isotope's tabulated quadrupole moment Q (Stone, IAEA, INDC(NDS)-0833, 2021).", "The gradient at Pd is what is left of large parts that cancel. In our repeats of gradients over 0.3 × 10²¹ V/m² that passed our other checks, our DFT code's and VASP's sizes differed by over a quarter at 3 of 36 sites of Pd and 12 of 55 of Pt."], "caution": "Some of these results are doubtful; see the notes after them.", "structure": {"cell": {"a": 4.463, "c": 3.948}, "sites": [["La", "1a", 0, 0, 0], ["Pd", "1d", "1/3", "2/3", 0.5], ["Ge", "1f", "2/3", "1/3", 0.5]], "relaxed_in": "r²SCAN", "starting_structure": "a calculated one from the Open Quantum Materials Database"}, "values": {"sites": {"La": {"Vzz_1e21_V_per_m2": -3.02, "asymmetry": 0.0, "Vzz_axis": "along c", "isotope": "139La", "quadrupole_coupling_size_MHz": 15.0, "highest_NQR_line_MHz": 3.22}, "Pd": {"Vzz_1e21_V_per_m2": 19.8, "asymmetry": 0.0, "isotope": "105Pd", "quadrupole_coupling_size_MHz": 316, "highest_NQR_line_MHz": 94.8}, "Ge": {"Vzz_1e21_V_per_m2": 8.95, "asymmetry": 0.0, "isotope": "73Ge", "quadrupole_coupling_size_MHz": 42.4, "highest_NQR_line_MHz": 7.07}}}, "ground_state": {"method": "r²SCAN", "program": "our DFT code", "energy_above_hull_meV_per_atom": 19, "magnetic_order": "none"}, "notes_on_the_results": {"notes": ["At Pd and Ge, a coarser mesh of k-points may change the gradient by up to a quarter, or by 0.04 × 10²¹ V/m² where it is small.", "The remaining notes are on the crystal's structure and ground state.", "The crystal lies 19 meV per atom above another structure of this formula, one built by analogy with a form of PrPdGe, in space group Pnma."]}, "run_times": {"this_property": ["Our DFT code, r²SCAN single point with electric field gradients (3 atoms, 17,500 k-points): 12 s on 16 vCPUs (AMD EPYC).", "Our DFT code, r²SCAN single point with electric field gradients (3 atoms, 6,804 k-points): 16 s on 4 vCPUs (AMD EPYC).", "Together these used 4.3 vCPU-minutes."]}}